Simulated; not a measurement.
{"formula": "Na2SrV4O12", "space_group": "P4/nbm", "property": "large polarons", "method": {"name": "r²SCAN, by Fröhlich's model and Feynman's solution of it, from the band masses, the Born charges and the vibrations at Γ", "program": "dft", "known_error": "In our tests on six simple semiconductors and halides, the electrons' coupling lay within 20% of the value that follows from measurements in five (listed by Devreese, arXiv:cond-mat/0004497) and was half of it in CuCl (whose measured phonon we took from memory), and holes, edges of d or f bands and compounds of Pb, Bi or Po weren't tested."}, "notes": ["Masses are in electron masses, at the polar phonons' energy from each band edge, and α is the Fröhlich coupling. The model leaves out short-range forces, which can trap a carrier whatever its α.", "Here k is in the reciprocal vectors of the cell that is given.", "The remaining notes are on the crystal's structure and ground state.", "In a chromate or an alkali metal's vanadate, the gap in r²SCAN can be too wide, as four were by 15 to 23% in our tests."], "structure": {"origin_choice": 2, "cell": {"a": 10.561, "c": 4.97}, "sites": [["Na", "4e", 0, 0, 0], ["Sr", "2a", 0.25, 0.25, 0], ["V", "8l", 0.5332, 0.25, 0.5], ["O", "8m", 0.1326, 0.8674, 0.3451], ["O", "16n", 0.0529, 0.1818, 0.2651]], "relaxed_in": "r²SCAN", "starting_structure": "a measured one from the Crystallography Open Database"}, "values": {"electron_frohlich_coupling": null, "electron_polaron_binding_meV": null, "electron_polaron_mass_m_e": null, "hole_frohlich_coupling": null, "hole_polaron_binding_meV": null, "hole_polaron_mass_m_e": null, "mean_longitudinal_polar_phonon_meV": 52}, "ground_state": {"method": "r²SCAN", "program": "dft", "energy_above_hull_meV_per_atom": 0, "magnetic_order": "none"}, "notes_on_the_results": {"notes": ["ε∞ is 3.28 and ε₀ is 7.76, and 1/ε∞ − 1/ε₀, as a mean over directions, is 0.176. The longitudinal polar modes that screen most lie between 22 and 124 meV. One mean stands for them only roughly.", "Electrons, at Γ: the conductivity mass is 9.2, and α uses ⟨√m⟩² = 11, over 2 bands. Summed over the polar modes, α is 10.22, and with a mean phonon of 51 meV the length √(ħ/2mω) is 2.6 Å. The polaron is bound by 715 meV, and its mass is 3200. With the band's anisotropy, the coupling is taken to add to the polaron's mass as α = 12.56 would in a round band. The bands' mixing, which is left out, would make the polaron heavier. By direction and band, the masses run from about 4.1 to 34 or more, so one mass stands for them only roughly. The polaron's binding and mass are unsure, since so strongly coupled a carrier may well trap itself and hop, which a large polaron's model doesn't describe. None of these numbers for the electrons counts as a value, since in r²SCAN another valley at a point near k = (0.39, 0.17, 0.5), or a flat stretch of the band, lies within 0.05 eV of their edge, and the model leaves that out.", "Holes, at Γ: the conductivity mass is 3.6, and α uses ⟨√m⟩² = 4.9. Summed over the polar modes, α is 6.60, and with a mean phonon of 53 meV the length √(ħ/2mω) is 3.8 Å. The polaron is bound by 402 meV, and its mass is 79. With the band's anisotropy, the coupling is taken to add to the polaron's mass as α = 7.53 would in a round band. By direction and band, the masses run from about 2.2 to 14 or more, so one mass stands for them only roughly. The polaron's binding and mass are unsure, since so strongly coupled a carrier may well trap itself and hop, which a large polaron's model doesn't describe. None of these numbers for the holes counts as a value, since in r²SCAN another valley at M, or a flat stretch of the band, lies within 0.05 eV of their edge, and the model leaves that out."]}, "run_times": {"this_property": ["r²SCAN DFPT Γ-point phonons, permittivity and Born charges with their ground state (38 atoms, 24 k-points, further k-points of its own for the field's response): 1.9 min on 16 vCPUs (AMD EPYC).", "r²SCAN single point with band energies, 3 runs (38 atoms, 24 k-points): from 13 s (bands at 21 k-points) to 16 s (bands at 23 k-points) on 16 vCPUs (AMD EPYC), summing to 44 s.", "r²SCAN single point with band energies, 4 runs (38 atoms, 24 k-points): from 15 s (bands at 3 k-points) to 28 s (bands at 6 k-points) on 4 vCPUs (AMD EPYC), summing to 81 s.", "Together these used 48 vCPU-minutes."]}}